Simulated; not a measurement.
{"formula": "Na3RuO4", "space_group": "C2/m", "property": "refractive index and optical absorption", "method": {"name": "r²SCAN by independent particles, moved to HSE06's gap, without excitons, local fields, phonons or spin–orbit coupling", "program": "dft", "known_error": "We have no test on magnets, and in our tests on 54 other crystals with direct gaps over 1.2 eV, it missed the refractive index measured below the gap by 3% on average."}, "notes": ["In a magnet one shift for all transitions is crude, and those within an ion's own shell, which colour many such crystals, are missing.", "The onsets share the error of HSE06's gap. In our one test on a magnet of a 4d or 5d metal HSE06's gap was about 2 eV wider than the measured one, and in 44 magnetic insulators of 3d metals it missed by 0.7 eV on average.", "The remaining notes are on the crystal's structure and ground state.", "r²SCAN can choose the wrong magnetic order, or give one to a crystal that really has none."], "caution": "The crystal's structure or ground state is in some doubt; see the notes after the results.", "structure": {"cell": {"a": 10.983, "b": 12.753, "c": 5.664, "beta": 109.78}, "sites": [["Na", "2a", 0, 0, 0], ["Na", "2b", 0, 0.5, 0], ["Na", "4f", 0.25, 0.25, 0.5], ["Na", "4g", 0, 0.242, 0], ["Na", "4h", 0, 0.1242, 0.5], ["Na", "8j", 0.2454, 0.3748, 0.0179], ["Ru", "4h", 0, 0.3724, 0.5], ["Ru", "4i", 0.245, 0, 0.4754], ["O", "4i", 0.155, 0, 0.7027], ["O", "4i", 0.3876, 0, 0.2995], ["O", "8j", 0.1021, 0.2728, 0.7234], ["O", "8j", 0.1216, 0.3887, 0.3117], ["O", "8j", 0.1456, 0.1075, 0.2689]], "relaxed_in": "r²SCAN", "starting_structure": "a calculated one from the Materials Project"}, "values": {"refractive_index_at_long_wavelengths": 2.1, "electronic_permittivity": 4.41, "refractive_index_at_589_nm": 2.24, "refractive_index_at_589_nm_by_polarisation": {"at 9° from c": 2.17, "along b": 2.26, "nearly perpendicular to the bc plane": 2.29}, "birefringence_at_long_wavelengths": 0.085, "birefringence_at_589_nm": 0.126, "abbe_number": null, "onset_of_direct_absorption_at_1_per_μm_eV": 2.66, "onset_above_band_gap_eV": 0.06, "onset_of_direct_absorption_at_10_per_μm_eV": 2.95, "direct_absorption_at_589_nm_per_μm": 0, "efficiency_of_an_ideal_solar_cell_0.5_μm_thick_by_direct_absorption_percent": 8.9}, "ground_state": {"method": "r²SCAN", "program": "dft", "energy_above_hull_meV_per_atom": 0, "magnetic_order": "antiferromagnetic"}, "notes_on_the_results": {"notes": ["Every transition is moved up by 1.32 eV, which makes the least direct gap 2.65 eV, as in HSE06. The band gap in HSE06 is 2.61 eV, and without phonons nothing is absorbed between the two.", "The transition across r²SCAN's least direct gap is forbidden or nearly so: its Kane energy 2|p|²/m is under 0.01 eV. The first transition at that point whose mean Kane energy is 1 eV or more lies 1.64 eV higher.", "Some polarisation reaches 1 per μm at 2.65 eV, and at 2.87 eV all of them do, a spread of 0.22 eV. The first polarisation lies along b and the last nearly perpendicular to the ab plane, 90° apart.", "Up to 10 eV, the mean ε₂, smoothed by 0.1 eV, has 5 peaks, of which the lowest in energy and the most prominent are 2.4 at 3.2 eV, 6.0 at 4.3 eV, 4.4 at 6.3 eV and 6.3 at 7.8 eV.", "The mean index rises by 0.1800 from 656 to 486 nm, for an Abbe number of 6.9, which doesn't count, since the crystal absorbs at or near those wavelengths.", "Sunlight (AM1.5G) offers 5.0 mA/cm² above the band gap of 2.61 eV, of which a film 500 nm thick on a mirror, with no reflection at its front, absorbs 4.2. With only the radiative loss of a perfect absorber with that gap, a film's efficiency would be 8.9%.", "The remaining notes are on the crystal's structure and ground state.", "Without a U, the gap in r²SCAN of a compound with moments on an open d shell can be several times too narrow.", "The ground state leaves out spin–orbit coupling, which is strong on Ru, and can change or remove the moments, and with them the order and any gap."]}, "run_times": {"this_property": ["HSE06 single point with band energies (64 atoms, 9 k-points, bands at 6 k-points, spin-polarised): 1.9 min on 32 vCPUs (AMD EPYC).", "r²SCAN single point with independent-particle optics (64 atoms, 54 k-points, 478 bands, k·p interpolation between the k-points, spin-polarised): 4.5 min on 16 vCPUs (AMD EPYC).", "r²SCAN single point with independent-particle optics (64 atoms, 54 k-points, 1 k-point for the optics, 119 empty bands, spin-polarised): 2.8 min on 16 vCPUs (AMD EPYC).", "Together these used 3.0 vCPU-hours."]}}